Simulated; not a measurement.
{"series": "Zr(N(CH3)2)3*, on the clean faces of conductors", "what_changes": "the face", "about": "These values are gathered from the members' own records, and the series may have further members that aren't given here. A pair of members is compared in the methods that have both. The methods disagree on it if two put it in opposite orders, each by more than any stated margin, and it's otherwise too close to tell if one is within that margin. Signs are counted likewise. A percentage is null where the mean size is within the margin. Agreement between methods doesn't show that they're right.", "quantities": [{"quantity": "the energy of Zr(solid) + 6 CH4(g) + 3 NH3(g) → Zr(N(CH3)2)3* + 7.5 H2(g), in eV", "methods_and_checks": ["Plane-wave PAW DFT. rev-vdW-DF2 made the structures and vibrations, from starts that learned potentials proposed, and r²SCAN+rVV10, optB88-vdW and RPBE are single points on those structures. optB88-vdW is close kin to rev-vdW-DF2, so their agreement shows little, and RPBE has no dispersion, so it binds large fragments too weakly. A star marks what is adsorbed. Each fragment is alone in its cell on a clean face, where a film that grows is crowded and rough. Energies are electronic, with no zero-point energy unless they say so. Against 9 binding energies of H, O and small molecules on Ru, Rh and Ir, derived from measurements, the mean absolute error was 0.33 eV (29% of the mean size) in rev-vdW-DF2, 0.49 (43%) in r²SCAN+rVV10, 0.33 (29%) in optB88-vdW and 0.29 (25%) in RPBE. In rev-vdW-DF2, all of them were too strong. RPBE's error is mostly that of NH₃ and two alkanes, which it binds too weakly or not at all. In rev-vdW-DF2, 7 differences between them of over 0.2 eV (0.61 on average) were 25% off, and 100% had the right sign. So rev-vdW-DF2 missed our pass mark (0.2 eV and 25%, with differences under 50% off and 85% right in sign). Trends between faces are barely tested. No measured case had a halogen, a precursor or a large ligand, or was on Mo or a compound. In all 26 whole reactions that were checked against tabulated enthalpies (of metal halides, carbonyls and RuO₄), all four methods put the way from the gaseous precursor to the film too far uphill, by a mean 1.6 to 1.9 eV a molecule (47% to 57% of the mean size). Their spread doesn't show this error, and how it's shared among the steps is unknown."], "members": [{"member": "D0₂₃-ZrAl₃(110)", "rev-vdW-DF2": 1.91, "r²SCAN+rVV10": 2.32, "optB88-vdW": 1.62, "RPBE": 4.87}, {"member": "ZrSi₂(021)", "rev-vdW-DF2": 2.11, "r²SCAN+rVV10": 2.55, "optB88-vdW": 1.84, "RPBE": 5.27}], "agreement": {"margin": 0.05, "all methods but RPBE": {"on_each_member's_sign": {"agree": 2, "disagree": 0}, "on_each_pair's_order": {"agree": 1, "disagree": 0}}, "all methods": {"on_each_member's_sign": {"agree": 2, "disagree": 0}, "on_each_pair's_order": {"agree": 1, "disagree": 0}}, "r²SCAN+rVV10 against rev-vdW-DF2": {"on_each_member's_sign": {"agree": 2, "disagree": 0}, "on_each_pair's_order": {"agree": 1, "disagree": 0}, "mean_difference": 0.425, "mean_absolute_difference_as_percent_of_the_mean_size": 21.1, "mean_absolute_difference_in_changes_between_members_as_percent_of_their_mean_size": 15.0}, "optB88-vdW against rev-vdW-DF2": {"on_each_member's_sign": {"agree": 2, "disagree": 0}, "on_each_pair's_order": {"agree": 1, "disagree": 0}, "mean_difference": -0.28, "mean_absolute_difference_as_percent_of_the_mean_size": 13.9, "mean_absolute_difference_in_changes_between_members_as_percent_of_their_mean_size": 10.0}, "RPBE against rev-vdW-DF2": {"on_each_member's_sign": {"agree": 2, "disagree": 0}, "on_each_pair's_order": {"agree": 1, "disagree": 0}, "mean_difference": 3.06, "mean_absolute_difference_as_percent_of_the_mean_size": 152.2, "mean_absolute_difference_in_changes_between_members_as_percent_of_their_mean_size": 100.0}}}]}